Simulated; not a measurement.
{"formula": "C7H14NNaO9P2", "space_group": "P-1", "property": "electric field gradients and quadrupole couplings", "method": {"name": "r²SCAN+rVV10", "program": "dft", "known_error": "In our tests on 74 crystals, 83 quadrupole couplings of various elements lay typically 10% from the measured ones, and within 25% four times in five, though small ones can be far off."}, "notes": ["The gradients are for atoms at rest. Vzz is the tensor's principal value of largest size. A coupling is the size of eQVzz/h, for the isotope's tabulated quadrupole moment Q (Stone, IAEA, INDC(NDS)-0833, 2021). A site's number counts its element's sites in the structure's order.", "Our tests had no ²H, and no ¹⁴N in a molecule. Where water or a CH₃, NH₃ or NH₄ group turns, a measured coupling is an average, and can be far smaller.", "The remaining notes are on the crystal's structure and ground state.", "The gap in r²SCAN+rVV10 is typically 20 to 30% too narrow, by our tests."], "caution": "Some of these results are doubtful; see the notes after them.", "values": {"sites": {"Na": {"Vzz_1e21_V_per_m2": 0.81, "asymmetry": 0.55, "Vzz_axis": "at 82° to its shortest bond (to O)", "isotope": "23Na", "quadrupole_coupling_size_MHz": 2.05, "highest_NQR_line_MHz": 1.07}, "C1": {"Vzz_1e21_V_per_m2": -3.05, "asymmetry": 0.85}, "C2": {"Vzz_1e21_V_per_m2": 3.31, "asymmetry": 0.45}, "C3": {"Vzz_1e21_V_per_m2": -3.34, "asymmetry": 0.74}, "C4": {"Vzz_1e21_V_per_m2": 3.04, "asymmetry": 0.11}, "C5": {"Vzz_1e21_V_per_m2": -1.09, "asymmetry": 0.8}, "C6": {"Vzz_1e21_V_per_m2": 4.0, "asymmetry": 0.07}, "C7": {"Vzz_1e21_V_per_m2": 3.54, "asymmetry": 0.25}, "P1": {"Vzz_1e21_V_per_m2": 4.76, "asymmetry": 0.66}, "P2": {"Vzz_1e21_V_per_m2": 3.27, "asymmetry": 0.38}, "O1": {"Vzz_1e21_V_per_m2": 7.34, "asymmetry": 0.1, "isotope": "17O", "quadrupole_coupling_size_MHz": 4.55, "highest_NQR_line_MHz": 1.36}, "O2": {"Vzz_1e21_V_per_m2": -12.6, "asymmetry": 0.89, "isotope": "17O", "quadrupole_coupling_size_MHz": 7.8, "highest_NQR_line_MHz": 2.1}, "O3": {"Vzz_1e21_V_per_m2": 7.97, "asymmetry": 0.27, "isotope": "17O", "quadrupole_coupling_size_MHz": 4.94, "highest_NQR_line_MHz": 1.46}, "O4": {"Vzz_1e21_V_per_m2": 10.7, "asymmetry": 0.83, "isotope": "17O", "quadrupole_coupling_size_MHz": 6.61, "highest_NQR_line_MHz": 1.8}, "O5": {"Vzz_1e21_V_per_m2": -12.1, "asymmetry": 0.99, "isotope": "17O", "quadrupole_coupling_size_MHz": 7.5, "highest_NQR_line_MHz": 1.99}, "O6": {"Vzz_1e21_V_per_m2": 10.9, "asymmetry": 0.66, "isotope": "17O", "quadrupole_coupling_size_MHz": 6.77, "highest_NQR_line_MHz": 1.9}, "O7": {"Vzz_1e21_V_per_m2": 7.46, "asymmetry": 0.25, "isotope": "17O", "quadrupole_coupling_size_MHz": 4.62, "highest_NQR_line_MHz": 1.37}, "O8": {"Vzz_1e21_V_per_m2": 16.7, "asymmetry": 0.91, "isotope": "17O", "quadrupole_coupling_size_MHz": 10.3, "highest_NQR_line_MHz": 2.77}, "O9": {"Vzz_1e21_V_per_m2": 7.81, "asymmetry": 0.16, "isotope": "17O", "quadrupole_coupling_size_MHz": 4.83, "highest_NQR_line_MHz": 1.44}, "N": {"Vzz_1e21_V_per_m2": -2.65, "asymmetry": 0.66, "isotope": "14N", "quadrupole_coupling_size_MHz": 1.31, "highest_NQR_line_MHz": 1.2}, "H1": {"Vzz_1e21_V_per_m2": 3.95, "asymmetry": 0.08, "isotope": "2H", "quadrupole_coupling_size_MHz": 0.273, "highest_NQR_line_MHz": 0.211}, "H2": {"Vzz_1e21_V_per_m2": 3.6, "asymmetry": 0.11, "isotope": "2H", "quadrupole_coupling_size_MHz": 0.249, "highest_NQR_line_MHz": 0.193}, "H3": {"Vzz_1e21_V_per_m2": 2.8, "asymmetry": 0.12, "isotope": "2H", "quadrupole_coupling_size_MHz": 0.193, "highest_NQR_line_MHz": 0.151}, "H4": {"Vzz_1e21_V_per_m2": 2.33, "asymmetry": 0.15, "isotope": "2H", "quadrupole_coupling_size_MHz": 0.161, "highest_NQR_line_MHz": 0.127}, "H5": {"Vzz_1e21_V_per_m2": 3.41, "asymmetry": 0.11, "isotope": "2H", "quadrupole_coupling_size_MHz": 0.236, "highest_NQR_line_MHz": 0.183}, "H6": {"Vzz_1e21_V_per_m2": 1.45, "asymmetry": 0.23, "isotope": "2H", "quadrupole_coupling_size_MHz": 0.1, "highest_NQR_line_MHz": 0.081}, "H7": {"Vzz_1e21_V_per_m2": 2.74, "asymmetry": 0.09, "isotope": "2H", "quadrupole_coupling_size_MHz": 0.19, "highest_NQR_line_MHz": 0.147}, "H8": {"Vzz_1e21_V_per_m2": 2.38, "asymmetry": 0.12, "isotope": "2H", "quadrupole_coupling_size_MHz": 0.164, "highest_NQR_line_MHz": 0.128}, "H9": {"Vzz_1e21_V_per_m2": 2.77, "asymmetry": 0.07, "isotope": "2H", "quadrupole_coupling_size_MHz": 0.192, "highest_NQR_line_MHz": 0.147}, "H10": {"Vzz_1e21_V_per_m2": 2.67, "asymmetry": 0.05, "isotope": "2H", "quadrupole_coupling_size_MHz": 0.185, "highest_NQR_line_MHz": 0.141}, "H11": {"Vzz_1e21_V_per_m2": 2.79, "asymmetry": 0.05, "isotope": "2H", "quadrupole_coupling_size_MHz": 0.193, "highest_NQR_line_MHz": 0.147}, "H12": {"Vzz_1e21_V_per_m2": 2.76, "asymmetry": 0.06, "isotope": "2H", "quadrupole_coupling_size_MHz": 0.191, "highest_NQR_line_MHz": 0.146}, "H13": {"Vzz_1e21_V_per_m2": 2.65, "asymmetry": 0.03, "isotope": "2H", "quadrupole_coupling_size_MHz": 0.183, "highest_NQR_line_MHz": 0.139}, "H14": {"Vzz_1e21_V_per_m2": 3.23, "asymmetry": 0.15, "isotope": "2H", "quadrupole_coupling_size_MHz": 0.223, "highest_NQR_line_MHz": 0.176}}}, "structure": {"cell": {"a": 7.467, "b": 7.878, "c": 10.613, "alpha": 92.6, "beta": 95.07, "gamma": 96.03}, "sites": [["Na", "2i", 0.1807, 0.0967, 0.4706], ["C", "2i", 0.2724, 0.5598, 0.0253], ["C", "2i", 0.3257, 0.769, 0.3204], ["C", "2i", 0.3649, 0.7012, 0.8483], ["C", "2i", 0.405, 0.6568, 0.1055], ["C", "2i", 0.4194, 0.6358, 0.2449], ["C", "2i", 0.4777, 0.2238, 0.9486], ["C", "2i", 0.502, 0.7995, 0.9222], ["P", "2i", 0.0787, 0.7579, 0.273], ["P", "2i", 0.3775, 0.7305, 0.4899], ["O", "2i", -0.0044, 0.869, 0.3643], ["O", "2i", 0.003, 0.257, 0.3412], ["O", "2i", 0.0054, 0.572, 0.251], ["O", "2i", 0.0695, 0.8344, 0.1359], ["O", "2i", 0.0852, 0.1602, 0.1163], ["O", "2i", 0.2591, 0.5602, 0.5153], ["O", "2i", 0.3177, 0.8753, 0.5688], ["O", "2i", 0.391, 0.9408, 0.2969], ["O", "2i", 0.4237, 0.2915, 0.4902], ["N", "2i", 0.2556, 0.5841, 0.9011], ["H", "2i", 0.0064, 0.1831, 0.0428], ["H", "2i", 0.0034, 0.3812, 0.3449], ["H", "2i", 0.0386, 0.2034, 0.1953], ["H", "2i", 0.0791, 0.9636, 0.1355], ["H", "2i", 0.1104, 0.7906, 0.6277], ["H", "2i", 0.1499, 0.5094, 0.8404], ["H", "2i", 0.1788, 0.4615, 0.0591], ["H", "2i", 0.324, 0.4544, 0.5056], ["H", "2i", 0.3398, 0.7117, 0.7472], ["H", "2i", 0.3611, 0.5079, 0.2656], ["H", "2i", 0.3689, 0.15, 0.8886], ["H", "2i", 0.4083, 0.1096, 0.1222], ["H", "2i", 0.4377, 0.3493, 0.7188], ["H", "2i", 0.5031, 0.9841, 0.3497]], "relaxed_in": "r²SCAN+rVV10", "starting_structure": "a measured one from the Crystallography Open Database"}, "ground_state": {"method": "r²SCAN+rVV10", "program": "dft", "energy_above_hull_meV_per_atom": 149, "magnetic_order": "none"}, "notes_on_the_results": {"notes": ["Where the asymmetry is near 1, Vzz's sign and axis say little.", "The remaining notes are on the crystal's structure and ground state.", "Its volume ends 6% smaller than in the measured structure from which it began. The calculation leaves out thermal and zero-point expansion."]}, "run_times": {"this_property": ["r²SCAN+rVV10 single point with electric field gradients (68 atoms, 72 k-points): 35 s on 16 vCPUs (AMD EPYC)."]}}